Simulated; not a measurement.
{"material": "R-3m As(0001) on Pm-3m PrB₆(111)", "family": "joints between two conductors", "design": {"substrate": "PrB6", "film": "As", "fit": 1}, "method": "One abrupt interface between two stoichiometric slabs in vacuum, at 0 K, with the film strained to the substrate. Indices are on the axes of each space group's standard setting. Each crystal was relaxed beforehand in r²SCAN+rVV10 in VASP. The learned potential PET-MAD ranked its faces and endings, and with D3 chose the arrangement, and but for magnetic metals and some other magnets set the film's thinning and inner displacements and each slab's far face, which DFT holds as they are. r²SCAN+rVV10 in our DFT code (PAW, 480 eV, dipole correction) relaxed up to 6 Å on each side of the interface, and the same atoms of each slab alone, for up to three pairs of endings. The values are those of the pair with the highest work of separation less the cost of its two cuts, which is the potential's less what the bare slabs gain in DFT.", "check_against_measurements": {"summary": "The works were compared with published values for 30 pairs. The 6 pairs of solid elements, whose values rest on estimated surface energies, were 0.27 J/m² off (root mean square), but the 24 of a metal on a carbide, nitride or boride, mostly measured as liquid drops and then raised by 28% (the median by which the solid metals' calculated surface energies exceed their liquids' measured surface tensions), were 1.3 J/m² too high on average, and their differences hardly beat predicting none (1.15 against 1.26 J/m²). The work functions of 41 faces, nearly all of elements, were 0.31 eV off, and 0.11 eV too low on average. Works between other compounds, and the distance, are unchecked. About a fifth of the library was added after this comparison: most of its magnets, ordered alloys and semimetals, every crystal of over 24 atoms, and those with Pr, Nd or a noble gas.", "properties": {"work of separation": {"bar": "missed, with an error in a change of 1.18 J/m², against a bar of 0.45 and 1.44 for predicting no change", "least_change_taken_as_resolved": "1.45 J/m²"}, "contact potential": {"bar": "missed, with an error in a change of 0.41 eV, against a bar of 0.30 and 0.82 for predicting no change", "least_change_taken_as_resolved": "0.45 eV"}}}, "warnings": ["The 4f electrons of Pr are held in the core, as for a trivalent atom, by pslibrary's PAW files with an added f projector that was set by agreement with VASP.", "Nothing tests how far the two crystals would react in time, or whether this interface could be grown. Other faces, endings or oxygen contents can give very different values."], "caution": "Some of these results are doubtful; see the notes after them.", "substrate": {"formula": "PrB6", "space_group": "Pm-3m", "lattice_lengths_A": [4.135, 4.135, 4.135], "face": "(111)", "cells_in_the_ending": 1, "outer_planes_before_relaxing": "B₃, Pr at 0.5 Å, B₃ at 1.0 Å, B₃ at 2.4 Å", "on_the_relaxed_bare_face": "each element's outermost atom lies at a depth of 0.0 Å for B and 0.5 Å for Pr", "bare_work_function_eV": 4.06}, "film": {"formula": "As", "space_group": "R-3m", "lattice_lengths_A": [3.765, 3.765, 10.711], "face": "(0001)", "cells_in_the_ending": 1, "outer_planes_before_relaxing": "As, As at 1.3 Å", "note": "The lattice lengths are the unstrained crystal's, and the bare levels the strained film's.", "bare_work_function_eV": 4.57}, "fit": "7 cells of As(0001) on 3 of PrB₆(111), with [5-4-10] along [1-21], in 88.8 Å² and 161 atoms; the film is strained by +1.7% and +1.7% in the plane and −3.5% along its normal", "values": {"work_of_separation_J_per_m2": 0.59, "shortest_distance_across_A": 2.21, "contact_potential_eV": 0.52}, "standard_errors": {}, "definitions": {"work_of_separation_J_per_m2": "The energy to part the interface into two relaxed slabs, with the film still strained.", "shortest_distance_across_A": "The shortest distance between an atom of the substrate and one of the film.", "contact_potential_eV": "The film's work function less the substrate's, on the bare faces that join."}, "search": ["the learned potential PET-MAD, with D3's dispersion, relaxed 32 placings, and has a work of separation of 0.59 J/m² for this one", "PrB₆ ends, before relaxing and in one cell of its face, in B₃, Pr at 0.5 Å, B₃ at 1.0 Å, B₃ at 2.4 Å", "As ends, before relaxing and in one cell of its face, in As, As at 1.3 Å", "the potential has no spin, and was given La in place of Pr"], "other_endings": [], "bonding": "shortest distance across 2.21 Å (As–B, the film's atom first); contacts within 1.17 times their covalent radii and 0.7 Å of both atoms' shortest: As–B 3.4 per nm² at 2.21 Å, As–Pr 3.4 per nm² at 3.13–3.15 Å", "structure": {"cell_A": [[0.0, 10.129, 0.0], [-8.772, -5.064, 0.0], [0.0, 0.0, 38.4]], "symbols": "B B B Pr B B B B B B Pr B B B B B B Pr B B B B B B Pr B B B B B B Pr B B B B B B Pr B B B B B B Pr B B B B B B Pr B B B B B B Pr B B B B B B Pr B B B B B B Pr B B B B B B Pr B B B B B B Pr B B B B B B Pr B B B B B B Pr B B B As As As As As As As As As As As As As As As As As As As As As As As As As As As As As As As As As As As As As As As As As As As As As As As As As As As As As As As As", "substrate_atoms": 105, "positions_from_the_learned_potential_A": [[-0.81, 0.46, 7.09], [-2.92, 4.14, 7.09], [-5.04, 0.46, 7.09], [-5.86, 3.38, 7.5], [-2.06, 1.19, 7.83], [-2.92, 2.68, 7.82], [-3.78, 1.19, 7.83], [-3.79, 2.19, 9.3], [-2.92, 0.69, 9.31], [-2.06, 2.19, 9.31], [-5.85, -0.0, 9.86], [-4.97, 2.87, 10.28], [-5.85, 4.39, 10.28], [-6.73, 2.87, 10.28], [-6.72, 3.88, 11.72], [-5.85, 2.37, 11.72], [-4.97, 3.88, 11.72], [-2.92, 1.69, 12.24], [-7.91, 4.56, 12.71], [-5.84, 1.02, 12.72], [-3.8, 4.55, 12.72], [-0.89, 0.51, 14.17], [-2.92, 4.04, 14.17], [-4.97, 0.52, 14.17], [-5.84, 3.38, 14.59], [-2.06, 1.18, 15.22], [-2.92, 2.7, 15.22], [-3.81, 1.2, 15.22], [-3.79, 2.21, 16.69], [-2.94, 0.69, 16.69], [-2.05, 2.18, 16.69], [-5.89, -0.01, 16.98], [-4.98, 2.93, 17.65], [-5.87, 4.31, 17.28], [-6.63, 2.92, 17.3], [-3.73, 5.53, 7.09], [-5.84, -0.93, 7.09], [-7.96, 5.53, 7.09], [-0.01, 3.38, 7.5], [-4.99, 6.26, 7.83], [-5.85, -2.39, 7.82], [-6.71, -3.87, 7.83], [-6.72, -2.87, 9.3], [-5.85, 5.75, 9.31], [-4.98, -2.87, 9.31], [-8.77, 5.06, 9.86], [-7.89, -2.19, 10.28], [-0.0, 4.39, 10.28], [-0.88, 2.87, 10.28], [-0.87, 3.88, 11.72], [-8.77, -2.7, 11.72], [-7.9, -1.18, 11.72], [-5.85, 6.75, 12.24], [-2.05, 4.55, 12.72], [-0.02, 1.02, 12.72], [-6.72, -0.5, 12.71], [-3.8, 5.57, 14.14], [-5.84, -1.0, 14.14], [-7.91, -4.55, 14.14], [-8.76, -1.7, 14.59], [-4.99, 6.25, 15.08], [-5.85, -2.37, 15.08], [-6.72, -3.87, 15.08], [-6.72, -2.88, 16.54], [-5.84, 5.76, 16.54], [-4.99, -2.87, 16.54], [-8.75, 5.04, 16.99], [-7.96, -2.13, 17.28], [-0.01, 4.29, 17.3], [-0.83, 2.85, 17.65], [-6.65, 0.46, 7.09], [-8.77, 4.14, 7.09], [-2.12, 5.53, 7.09], [-2.93, -1.69, 7.5], [-7.91, 1.19, 7.83], [-8.77, 2.68, 7.82], [-0.86, 6.26, 7.83], [-0.87, 7.26, 9.3], [-0.0, 5.75, 9.31], [-7.91, 2.19, 9.31], [-2.92, 5.06, 9.86], [-2.05, 7.94, 10.28], [-2.93, -0.67, 10.28], [-3.8, -2.19, 10.28], [-3.8, -1.18, 11.72], [-2.92, 7.43, 11.72], [-2.05, -1.18, 11.72], [-8.77, 1.69, 12.24], [-4.96, -0.49, 12.72], [-2.92, 6.07, 12.71], [-0.89, -0.5, 12.72], [-6.73, 0.51, 14.15], [-0.0, 9.12, 14.15], [-2.05, 5.57, 14.15], [-2.92, 8.43, 14.59], [-7.91, 1.19, 15.11], [-0.0, 7.76, 15.11], [-0.87, 6.26, 15.11], [-0.86, 7.28, 16.57], [-0.03, 5.75, 16.58], [-7.89, 2.17, 16.57], [-2.92, 5.11, 16.98], [-2.14, 8.0, 17.3], [-2.97, -0.71, 17.65], [-3.72, 7.96, 17.27], [-0.42, 4.57, 31.31], [-7.1, 0.23, 30.05], [-5.02, 0.95, 27.84], [-0.42, 4.57, 26.59], [-7.11, 0.23, 24.4], [-5.01, 0.97, 23.14], [-0.42, 4.57, 21.06], [-7.09, 0.25, 19.86], [-2.93, 1.68, 31.31], [-0.84, 2.4, 30.05], [-7.52, -1.94, 27.84], [-2.93, 1.68, 26.59], [-0.84, 2.4, 24.4], [-7.49, -1.93, 23.12], [-2.92, 1.69, 21.01], [-0.88, 2.46, 19.74], [-7.94, -4.11, 31.31], [-5.85, 6.75, 30.05], [-3.76, 7.47, 27.84], [-7.94, -4.11, 26.59], [-5.85, 6.74, 24.4], [-3.77, 7.43, 23.12], [-7.89, -4.1, 21.04], [-5.85, 6.74, 19.73], [-5.43, -1.21, 31.31], [-3.34, -0.49, 30.05], [-1.26, 0.23, 27.84], [-5.43, -1.22, 26.59], [-3.35, -0.49, 24.4], [-1.27, 0.23, 23.14], [-5.44, -1.25, 21.03], [-3.27, -0.46, 19.74], [-1.67, 8.19, 31.31], [-8.36, 3.85, 30.05], [-6.27, 4.57, 27.84], [-1.67, 8.19, 26.59], [-8.36, 3.85, 24.4], [-6.3, 4.6, 23.12], [-1.68, 8.2, 21.06], [-8.38, 3.85, 19.86], [-6.68, 2.4, 31.31], [-4.6, 3.13, 30.05], [-2.51, 3.85, 27.84], [-6.69, 2.4, 26.59], [-4.6, 3.12, 24.4], [-2.5, 3.83, 23.14], [-6.67, 2.41, 21.06], [-4.62, 3.07, 19.74], [-4.18, 5.3, 31.31], [-2.09, 6.02, 30.05], [-0.0, 6.74, 27.84], [-4.18, 5.3, 26.59], [-2.09, 6.02, 24.4], [-0.01, 6.74, 23.14], [-4.21, 5.34, 21.04], [-2.08, 6.01, 19.87]], "relaxed_positions_A": [[-0.81, 0.46, 7.09], [-2.92, 4.14, 7.09], [-5.04, 0.46, 7.09], [-5.86, 3.38, 7.5], [-2.06, 1.19, 7.83], [-2.92, 2.68, 7.82], [-3.78, 1.19, 7.83], [-3.79, 2.19, 9.3], [-2.92, 0.69, 9.31], [-2.06, 2.19, 9.31], [-5.85, -0.0, 9.86], [-4.97, 2.87, 10.28], [-5.85, 4.39, 10.28], [-6.73, 2.87, 10.28], [-6.72, 3.88, 11.72], [-5.85, 2.37, 11.72], [-4.97, 3.88, 11.72], [-2.92, 1.69, 12.24], [-7.91, 4.56, 12.69], [-5.84, 1.02, 12.7], [-3.8, 4.54, 12.7], [-0.89, 0.51, 14.15], [-2.92, 4.04, 14.15], [-4.96, 0.52, 14.15], [-5.86, 3.39, 14.61], [-2.05, 1.17, 15.18], [-2.91, 2.71, 15.18], [-3.81, 1.19, 15.18], [-3.79, 2.21, 16.64], [-2.94, 0.68, 16.65], [-2.04, 2.18, 16.65], [-5.93, -0.02, 16.94], [-4.99, 2.92, 17.59], [-5.89, 4.33, 17.32], [-6.66, 2.93, 17.36], [-3.73, 5.53, 7.09], [-5.84, -0.93, 7.09], [-7.96, 5.53, 7.09], [-0.01, 3.38, 7.5], [-4.99, 6.26, 7.83], [-5.85, -2.39, 7.82], [-6.71, -3.87, 7.83], [-6.72, -2.87, 9.3], [-5.85, 5.75, 9.31], [-4.98, -2.87, 9.31], [-8.77, 5.06, 9.86], [-7.89, -2.19, 10.28], [-0.0, 4.39, 10.28], [-0.88, 2.87, 10.28], [-0.87, 3.88, 11.72], [-8.77, -2.7, 11.72], [-7.9, -1.18, 11.72], [-5.85, 6.75, 12.24], [-2.04, 4.55, 12.7], [-0.02, 1.02, 12.7], [-6.72, -0.5, 12.69], [-3.8, 5.56, 14.12], [-5.84, -1.01, 14.12], [-7.9, -4.56, 14.12], [-8.76, -1.69, 14.61], [-4.98, 6.24, 15.06], [-5.84, -2.37, 15.06], [-6.72, -3.87, 15.06], [-6.73, -2.88, 16.51], [-5.84, 5.75, 16.51], [-4.98, -2.86, 16.51], [-8.71, 5.0, 16.95], [-7.93, -2.13, 17.31], [0.02, 4.31, 17.35], [-0.82, 2.86, 17.59], [-6.65, 0.46, 7.09], [-8.77, 4.14, 7.09], [-2.12, 5.53, 7.09], [-2.93, -1.69, 7.5], [-7.91, 1.19, 7.83], [-8.77, 2.68, 7.82], [-0.86, 6.26, 7.83], [-0.87, 7.26, 9.3], [-0.0, 5.75, 9.31], [-7.91, 2.19, 9.31], [-2.92, 5.06, 9.86], [-2.05, 7.94, 10.28], [-2.93, -0.67, 10.28], [-3.8, -2.19, 10.28], [-3.8, -1.18, 11.72], [-2.92, 7.43, 11.72], [-2.05, -1.18, 11.72], [-8.77, 1.69, 12.24], [-4.96, -0.49, 12.7], [-2.92, 6.07, 12.69], [-0.89, -0.5, 12.7], [-6.72, 0.51, 14.13], [-0.0, 9.12, 14.13], [-2.05, 5.57, 14.13], [-2.93, 8.43, 14.61], [-7.89, 1.19, 15.09], [0.0, 7.76, 15.09], [-0.87, 6.24, 15.09], [-0.87, 7.28, 16.55], [-0.02, 5.74, 16.56], [-7.88, 2.18, 16.56], [-2.89, 5.15, 16.96], [-2.13, 7.97, 17.34], [-2.95, -0.72, 17.59], [-3.73, 7.93, 17.31], [-0.43, 4.58, 31.39], [-7.11, 0.24, 30.12], [-5.02, 0.96, 27.92], [-0.43, 4.58, 26.67], [-7.11, 0.24, 24.48], [-5.02, 0.97, 23.22], [-0.39, 4.55, 21.08], [-7.09, 0.26, 19.85], [-2.93, 1.69, 31.39], [-0.85, 2.41, 30.12], [-7.53, -1.93, 27.92], [-2.94, 1.69, 26.67], [-0.85, 2.41, 24.48], [-7.52, -1.93, 23.21], [-2.91, 1.67, 21.09], [-0.89, 2.44, 19.76], [-7.95, -4.1, 31.39], [-5.86, 6.76, 30.12], [-3.77, 7.47, 27.92], [-7.95, -4.1, 26.67], [-5.86, 6.75, 24.48], [-3.79, 7.46, 23.22], [-7.9, -4.11, 21.03], [-5.85, 6.73, 19.72], [-5.44, -1.2, 31.39], [-3.35, -0.48, 30.12], [-1.26, 0.24, 27.92], [-5.44, -1.21, 26.67], [-3.35, -0.48, 24.48], [-1.29, 0.25, 23.22], [-5.43, -1.25, 21.03], [-3.27, -0.48, 19.77], [-1.68, 8.2, 31.39], [-8.36, 3.86, 30.12], [-6.28, 4.58, 27.92], [-1.68, 8.2, 26.67], [-8.37, 3.86, 24.48], [-6.3, 4.6, 23.22], [-1.69, 8.17, 21.09], [-8.39, 3.83, 19.85], [-6.69, 2.41, 31.39], [-4.61, 3.14, 30.12], [-2.52, 3.86, 27.92], [-6.69, 2.41, 26.67], [-4.61, 3.13, 24.48], [-2.52, 3.85, 23.23], [-6.67, 2.43, 21.09], [-4.61, 3.05, 19.76], [-4.19, 5.31, 31.39], [-2.1, 6.03, 30.12], [-0.01, 6.75, 27.92], [-4.19, 5.3, 26.67], [-2.1, 6.03, 24.48], [-0.02, 6.75, 23.23], [-4.2, 5.3, 21.02], [-2.08, 6.0, 19.85]], "largest_force_eV_per_A": 0.078}, "notes_on_the_results": {"warnings": ["As has few states at its Fermi level, which its faces, strain or doping can therefore move, and it's calculated without spin–orbit coupling."]}, "run_times": ["structure search with the learned potential PET-MAD and D3 (161 atoms): 276 s on 16 vCPUs (AMD EPYC).", "r²SCAN+rVV10 relaxation of a slab in our DFT code, 3 runs (56 to 161 atoms): 82 to 260 s each on 16 vCPUs (Intel Xeon).", "r²SCAN+rVV10 single point of a slab in our DFT code (161 atoms): 371 s on 60 vCPUs (AMD EPYC).", "r²SCAN+rVV10 single point of a slab in our DFT code, 2 runs (56 to 105 atoms): 107 to 398 s each on 16 vCPUs (AMD EPYC, Intel Xeon)."]}